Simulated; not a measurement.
{"formula": "Cd4ZnTe5", "space_group": "R3m", "property": "point defect", "of": {"defect": "Sm on Cd's site", "site": ["Cd", "3a", 0, 0, 0]}, "method": {"name": "HSE06 supercell at one k-point, with the atoms held where r²SCAN+rVV10 left them after a search in PBEsol, and corrected for its size, with the 4f electrons of Sm held in the core, as many as Sm³⁺ has", "program": "VASP 6.6.1, with our DFT code for the band gap and the permittivities, and pydefect 0.10.1 for the correction", "known_error": "This sort of defect wasn't checked systematically, but donors' levels deeper than 0.1 eV were 0.3 eV from measured ones on average, and anion vacancies' 0.5 eV; any level at which the 4f shell of Sm gains or loses an electron is missing, and so is any charge that needs one."}, "notes": ["Charges from +1 to −1 were calculated, in a supercell of 70 atoms whose images lie 12.0 Å apart. There, at one mean-value k-point, away from Γ, VASP relaxed 14 defect structures with PBEsol, and then, with r²SCAN+rVV10, the best at each charge that the defect held. A relaxation stops, often at its first step in the second functional, once it is predicted to gain under 4 meV more in the first or 8 meV in the second, and that gain is counted. One that runs out of steps may have up to 50 meV left. The size correction (after Kumagai and Oba) uses a static permittivity of 10.5 to 10.7 by axis. Of three sites it is on the one that is lowest at a charge of +1, by 0.03 and 0.07 eV in PBEsol. Its other charges were started only there, and on another site its levels may differ. Of the four sites that Cd has, only three were calculated.", "The 4f electrons of Sm are held in the core, so any band edge, level or trapping that they would bring is left out.", "Only the nearest neighbours are listed, so longer bonds may be left out.", "A shallow level's depth isn't the hybrid's own, since the model takes its mass and permittivity from the study in r²SCAN.", "The remaining notes are on the crystal's structure and ground state.", "Without spin–orbit coupling, a narrow gap in r²SCAN+rVV10 of a compound of Sb, Te, Hg or Tl can be too wide as well as too narrow.", "With spin–orbit coupling a gap in r²SCAN+rVV10 is usually too narrow, so it needn't be nearer the real one than the gap without."], "caution": "Some of these results are doubtful; see the notes after them.", "structure": {"cell": {"a": 4.543, "c": 55.94}, "sites": [["Cd", "3a", 0, 0, 0], ["Cd", "3a", 0, 0, 0.1969], ["Cd", "3a", 0, 0, 0.4015], ["Cd", "3a", 0, 0, 0.5985], ["Zn", "3a", 0, 0, 0.7997], ["Te", "3a", 0, 0, 0.1465], ["Te", "3a", 0, 0, 0.3512], ["Te", "3a", 0, 0, 0.5482], ["Te", "3a", 0, 0, 0.7526], ["Te", "3a", 0, 0, 0.9497]], "relaxed_in": "r²SCAN+rVV10", "starting_structure": "a calculated one from the Alexandria database"}, "values": {"host_band_gap_eV": 1.57, "stable_charges": [1, 0], "transition_levels": [{"charges": "+1/0", "above_valence_band_eV": 1.56, "below_conduction_band_eV": 0.01, "kind": "shallow donor"}]}, "ground_state": {"method": "r²SCAN+rVV10", "program": "our DFT code", "energy_above_hull_meV_per_atom": 14, "magnetic_order": "none"}, "notes_on_the_results": {"notes": ["VASP then ran HSE06 on two of the defect's structures and on the perfect cell, with the atoms held. Those are the states that were stable in r²SCAN or might become so, and the hybrid hasn't tested any other charge. The valence-band top is the perfect cell's highest level, moved by r²SCAN's step from its k-point to the true top, and the gap of 1.6 eV is HSE06's by our DFT code. These values leave out spin–orbit coupling, which narrows the ground state's gap by 0.26 eV.", "As the Fermi level rises through the gap, the defect's charge goes from +1 to 0. (+1/0) is shallow: no deeper state of its electron was found, and a hydrogen-like model with a calculated band mass of 0.12 free-electron masses binds it by roughly 0.014 eV. No negative state was found to be stable in the gap.", "Counting from the valence-band top, the study from r²SCAN+rVV10's energies, in the same gap, has (+1/0) shallow, about 0.014 eV from the conduction-band bottom by a hydrogen-like model.", "At a charge of +1, it has 4 Te at 2.97 Å, where Cd had 4 Te at 2.81 Å.", "In HSE06 some of the charge is in a band at a charge of 0, so that state is left out.", "These further numbers aren't settled. A state at a charge of 0 isn't counted, since some of the charge is in a band. If it is counted, then by HSE06's own states, at +1 and 0, (+1/0) lies 0.76 eV inside the conduction band. The energy of so spread an electron depends on the cell. At its one k-point, the perfect crystal's lowest empty level lies 0.93 eV above the conduction-band bottom, and the electron gains up to 0.06 eV by exchange with itself."]}, "run_times": {"this_property": ["Our DFT code, r²SCAN single point, 2 runs (10 atoms): 5 s (25 k-points) and 25 s (128 k-points) on 4 vCPUs.", "Our DFT code, r²SCAN single point with band energies (10 atoms, 25 k-points, bands at 35 k-points): 5 s on 16 vCPUs (AMD EPYC).", "Our DFT code, r²SCAN single point with band energies, 2 runs (10 atoms): 9 s (64 k-points, bands at 4 k-points) and 12 s (25 k-points, bands at 7 k-points) on 4 vCPUs (Intel Xeon 6975P-C).", "Our DFT code, HSE06 single point with band energies (10 atoms, 49 k-points, bands at 1 k-point): 85 s on 16 vCPUs (AMD EPYC).", "Our DFT code, r²SCAN DFPT Γ-point phonons, permittivity and Born charges with their ground state (10 atoms, 100 k-points, 200-point k-mesh for the density and further k-points of its own for the field's response): 9 s on one H100 GPU.", "pydefect, finite-size charge corrections, 15 runs: 2 to 3 s each on 4 vCPUs, summing to 37 s.", "Its runs, timed or not, include those on the perfect crystal, and the semilocal search for the defect's structures."]}}